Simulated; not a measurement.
{"formula": "Li3Ce3HfSe8", "space_group": "R-3m", "property": "magnetic ground state among collinear orders", "method": {"name": "r²SCAN+rVV10", "program": "dft", "known_error": "On compounds of Ce, Yb and the actinides in our tests, it told rightly whether a magnet has a net moment or is an antiferromagnet in 29 of 41, and gave moments to 30 of 43 that have no magnetic order. Its competing phases and elements may have used any of our builds. Put on one zero, their energies agreed within 0.13 meV per atom in nine of ten, but about one magnetic run in fifty ended in another state."}, "notes": ["The moments are spins alone, and a site's is that within a sphere whose radius is about 0.4 of its atom's shortest bond.", "The values with spin–orbit coupling rest on a further run, with no atom moved and the spins started along c. All the others leave it out. A small change in Ce's spin doesn't show that the coupling matters little.", "r²SCAN leaves the 4f electron of trivalent Ce at the Fermi level, which can make an insulator a metal. A partly filled 4f shell has several states in r²SCAN, and a calculation can end in one that is up to 0.1 eV per atom above the lowest.", "Beside the open 4f shell of trivalent Ce, Eu or Yb, the gap in r²SCAN+rVV10 usually opens at the 4f levels, and was 4 to 8 times too narrow in our tests on five oxides.", "The moment on Ce is the spin alone, without the orbital moment, which opposes the spin and is usually larger."], "caution": "Some of these results are doubtful; see the notes after them.", "structure": {"cell": {"a": 8.335, "c": 19.123}, "sites": [["Li", "9d", 0.5, 0, 0.5], ["Ce", "9e", 0.5, 0, 0], ["Hf", "3a", 0, 0, 0], ["Se", "6c", 0, 0, 0.2457], ["Se", "18h", 0.1522, 0.8478, 0.0822]], "relaxed_in": "r²SCAN+rVV10", "starting_structure": "a calculated one from the Alexandria database"}, "values": {"magnetic_order": "ferromagnetic", "kind_of_order_is_decided_in_this_method": false, "net_moment_μB_per_formula_unit": 3.0, "magnetisation_T": 0.091, "site_moments_μB": {"Ce": 1.01}, "with_spin_orbit": {"sizes_of_spin_moments_μB": {"Ce": 0.99}, "net_spin_moment_μB_per_formula_unit": 2.97}, "without_it_on_the_same_k_points": {"sizes_of_spin_moments_μB": {"Ce": 1.01}, "net_spin_moment_μB_per_formula_unit": 3.0}, "list_of_orders": [{"order": "spins opposed in none of the Ce–Ce pairs at 4.17 Å, all at 6.81 Å and none at 7.22 Å", "energy_meV_per_magnetic_atom": -0.3}, {"order": "spins opposed in 2/3 of the Ce–Ce pairs at 4.17 Å, 1/3 at 6.81 Å and 1/3 at 7.22 Å", "energy_meV_per_magnetic_atom": -0.3}, {"order": "spins opposed in 2/3 of the Ce–Ce pairs at 4.17 Å, 2/3 at 6.81 Å and 1/3 at 7.22 Å", "energy_meV_per_magnetic_atom": -0.1}, {"order": "parallel spins", "energy_meV_per_magnetic_atom": 0}]}, "ground_state": {"method": "r²SCAN+rVV10", "program": "dft", "energy_above_hull_meV_per_atom": 36}, "notes_on_the_results": {"notes": ["By their coarse meshes of k-points, the list's energies can be several meV off.", "The lowest orders that were compared lie within 1 meV per magnetic atom of each other, so in this method the crystal would order only below about 10 K, if at all, unless other pairs of spins couple more strongly.", "The magnetic order is undecided, since the lowest states are too close to rank with confidence. One of them has opposed spins and no net moment, and the values are for another.", "No state is clearly lower than this one, of those found from seven collinear starts. The list's distances and energies, per Ce, are from rougher runs with fewer k-points, on the structure relaxed from parallel spins. With the full k-points, and relaxed only where that promised a gain, the best other state lies 0.1 meV per Ce lower. That is so slight that parallel spins are shown by convention. The gap depends on the order: in r²SCAN+rVV10 and on the same k-points, another state, with opposed spins and no net moment, has a gap that is 0.06 eV wider. The list leaves out further states, from +0.1 up."]}}